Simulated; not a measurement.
{"formula": "Sr3Cu2Sc2O5S2", "space_group": "I4/mmm", "property": "Seebeck coefficient against doping and temperature", "of": {"carriers": "electrons"}, "method": {"name": "Boltzmann equation at a constant relaxation time, on r²SCAN's bands with spin–orbit coupling", "program": "The DFT code and BoltzTraP2 26.3.1", "known_error": "In our only tests with gaps over 1 eV in r²SCAN, on three oxides and TiCoSb, whose gaps reach 2.2 eV, it fell short of all 14 measured coefficients, typically by a third. Our checks add no k-points between the lines that a note describes, so a value can occasionally be off by several times what they show, above all where many bands cross near an edge, as in a supercell."}, "notes": ["Each mass is that of one parabolic band with as many electrons and the same conductivity or Seebeck coefficient.", "The values without an axis are for grains of all orientations side by side.", "While one sign of carrier conducts, the coefficient depends on how the relaxation time changes with energy, and not on its length. The second set of values has scattering in proportion to the density of states, which in doped crystals missed measurements by more, nearly always falling short, and sometimes had the wrong sign.", "Doping only moves the Fermi level in the static crystal's bands, which is crude at 10²¹ per cm³. Phonon drag and polarons are left out, and whether the crystal can be so doped or so heated isn't calculated.", "The remaining notes are on the crystal's structure and ground state.", "r²SCAN puts Cu's and Ag's filled d levels too high, so such a compound's gap is typically 0.8 to 1.5 eV too narrow, and can close."], "caution": "Some of these results are doubtful; see the notes after them.", "values": {"net_doping_per_cm3": [1e+18, 1e+19, 1e+20, 1e+21], "seebeck_coefficient_microvolt_per_K": {"300 K": [-381, -193, -61, null], "600 K": [-476, -281, -115, -57], "900 K": [-537, -341, -164, -89]}, "seebeck_coefficient_with_scattering_by_density_of_states_microvolt_per_K": {"300 K": [-329, -145, -21, null], "600 K": [-415, -221, -58, 26], "900 K": [-467, -271, -93, 22]}, "seebeck_coefficient_by_axis_microvolt_per_K": {"a": {"300 K": [-383, -196, -68, null], "600 K": [-483, -289, -125, -61], "900 K": [-549, -353, -176, -95]}, "c": {"300 K": [-374, -185, -39, null], "600 K": [-452, -256, -74, 26], "900 K": [-494, -296, -107, 16]}}, "conductivity_over_relaxation_time_1e18_per_ohm_m_s": {"300 K": [0.063, 0.62, 5.1, null], "600 K": [0.055, 0.54, 4.6, 23], "900 K": [0.047, 0.47, 4.1, 23]}, "conductivity_over_relaxation_time_by_axis_1e18_per_ohm_m_s": {"a": {"300 K": [0.069, 0.68, 5.9, null], "600 K": [0.063, 0.62, 5.6, 33], "900 K": [0.056, 0.55, 5.1, 32]}, "c": {"300 K": [0.052, 0.5, 3.3, null], "600 K": [0.041, 0.39, 2.7, 3.4], "900 K": [0.03, 0.29, 2.1, 3.4]}}, "fermi_level_above_the_conduction_band_bottom_eV": {"300 K": [-0.05, 0.02, 0.16, null], "600 K": [-0.16, -0.03, 0.14, 0.49], "900 K": [-0.29, -0.11, 0.1, 0.46]}, "conductivity_mass_in_electron_masses": {"300 K": [0.44, 0.45, 0.56, null], "600 K": [0.51, 0.52, 0.61, 1.2], "900 K": [0.6, 0.61, 0.69, 1.2]}, "seebeck_mass_in_electron_masses": {"300 K": [0.42, 0.42, 0.45, null], "600 K": [0.43, 0.44, 0.46, 0.97], "900 K": [0.47, 0.47, 0.5, 1.1]}, "highest_power_factor_over_relaxation_time_1e10_W_per_m_K2_s": {"300 K": 2.5, "600 K": 7.6, "900 K": 18}, "doping_at_that_power_factor_per_cm3": {"300 K": 2e+19, "600 K": 1e+21, "900 K": 1e+21}, "seebeck_coefficient_at_that_power_factor_microvolt_per_K": {"300 K": -137, "600 K": -57, "900 K": -89}, "with_a_coefficient_of_at_least_100_microvolt_per_K": {"highest_power_factor_over_relaxation_time_1e10_W_per_m_K2_s": {"600 K": 6.3, "900 K": 12}, "doping_at_that_power_factor_per_cm3": {"600 K": 6e+19, "900 K": 4e+20}, "seebeck_coefficient_at_that_power_factor_microvolt_per_K": {"600 K": -148, "900 K": -100}}, "gap_of_these_bands_eV": 2.24}, "structure": {"cell": {"a": 4.068, "c": 25.936}, "sites": [["Sr", "2a", 0, 0, 0], ["Sr", "4e", 0, 0, 0.1445], ["Cu", "4d", 0, 0.5, 0.25], ["Sc", "4e", 0, 0, 0.4237], ["O", "2b", 0, 0, 0.5], ["O", "8g", 0, 0.5, 0.0864], ["S", "4e", 0, 0, 0.3009]], "relaxed_in": "r²SCAN", "starting_structure": "a measured one from the Crystallography Open Database"}, "ground_state": {"method": "r²SCAN", "program": "dft", "energy_above_hull_meV_per_atom": 46, "magnetic_order": "none"}, "notes_on_the_results": {"notes": ["The bands have a gap of 2.24 eV, against a gap of 2.26 eV without spin–orbit coupling.", "The sums count the calculated bands' states within 1.2 eV of the band edges, with BoltzTraP2's limit on the Fermi function's argument (fd._FD_XMAX) set to 60. For the second set, our script finds the mean squared velocity at each energy in bins of 0.005 meV, on up to eight randomly shifted k-meshes.", "BoltzTraP2 interpolated the bands from 159 k-points that symmetry leaves distinct, and misses further points near the edges by about 1 meV. The crystal's lattice planes lie up to 13.0 Å apart, so each k-point near a band edge was put on a line of 12 across the zone, at right angles to those planes. As a check, the sums were repeated with lines of half as many, and with a Fourier series that is smoother from one line to the next, each time with other random shifts. That changes the given tables of Seebeck coefficients and conductivities by 2% or less, with a coefficient's size taken as at least 86 μV/K and at most 500.", "A null Seebeck coefficient at one doping is where the Fermi level would lie over 0.5 eV beyond the gap, which wasn't calculated.", "The highest power factor is sought among the dopings of 10¹⁷ to 10²¹ per cm³ that give the coefficient the carriers' own sign, and leave the Fermi level within 0.5 eV of the gap. At 600 and 900 K it is still rising at one of those limits. At 600 and 900 K its coefficient is under 100 μV/K in size, so the carriers' own conduction of heat would leave a poor thermoelectric."]}, "run_times": {"this_property": ["r²SCAN+SOC single point with band energies, 3 runs (14 atoms, 49 k-points): from 10 s (bands at 7 k-points) to 26 s (bands at 55 k-points) on 16 vCPUs (AMD EPYC), summing to 57 s.", "r²SCAN+SOC single point with band energies (14 atoms, 49 k-points, bands at 97 k-points): 2.6 min on 4 vCPUs (Intel Xeon).", "BoltzTraP2, band interpolation and Boltzmann transport, 3 runs (14 atoms, 12 bands): from 15 s to 26 s (both of those: 159 irreducible k-points) on 4 vCPUs (AMD EPYC), summing to 61 s.", "Together these used 30 vCPU-minutes."]}}